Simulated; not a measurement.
{"material": "an amorphous solid of 25.7% As, 4.3% Ge, 11.4% Pb, 58.6% Se by atoms", "nominal_atomic_percent": {"As": 25.71, "Ge": 4.29, "Pb": 11.43, "Se": 58.57}, "how_its_cells_were_made": "The learned potential PET-MAD-S 1.6 cooled 6 melts of about 101 atoms (starting temperature 1100 to 1300 K) at 9 to 9.9 K/ps, under 1 GPa and with its pressure corrected to DFT's, to 45% of their starting temperature, and then to 300 K in a few ps. VASP, in r²SCAN+rVV10 without spin, then relaxed each glass's atoms and volume at 0 K. The melts were cooled under a load, which was chosen to bring six trial glasses near their measured densities. So fast a quench leaves more disorder than a real glass has, and the composition may really crystallise or unmix.", "cell": "Number 2 of 6. One cell's values scatter about the glass's.", "atoms_in_the_cell": {"As": 26, "Ge": 5, "Pb": 11, "Se": 59}, "structure": {"method": "A learned potential's quench, last relaxed in r²SCAN+rVV10 by our DFT code.", "cubic_cell_side_angstrom": 14.266, "positions_angstrom": {"As": [[12.26, 4.78, 7.33], [7.31, 9.95, 0.85], [7.66, 6.34, 11.4], [8.94, 13.38, 3.89], [12.32, 3.14, 13.33], [12.39, 1.03, 7.9], [3.02, 7.42, 1.82], [2.89, 3.49, 10.31], [7.09, 6.12, 5.27], [2.87, 0.85, 7.63], [4.87, 13.82, 6.63], [1.4, 0.28, 11.83], [10.29, 6.34, 7.12], [11.48, 2.61, 2.93], [14.11, 10.52, 10.51], [1.33, 14.24, 0.72], [4.73, 7.99, 11.1], [6.59, 1.88, 4.04], [11.08, 12.89, 10.76], [5.43, 8.3, 7.46], [0.44, 6.51, 13.43], [6.54, 13.83, 0.93], [1.55, 10.72, 1.64], [13.6, 7.45, 5.59], [4.9, 13.32, 4.1], [10.73, 4.75, 0.18]], "Ge": [[0.52, 6.24, 9.31], [0.73, 1.17, 4.42], [10.3, 8.04, 0.38], [2.64, 12.98, 8.92], [7.98, 13.96, 11.61]], "Pb": [[0.63, 4.09, 2.31], [3.39, 5.32, 5.19], [6.7, 5.82, 0.27], [6.88, 2.85, 7.93], [8.73, 10.75, 8.57], [5.82, 8.94, 3.52], [3.56, 10.6, 12.78], [2.08, 10.55, 6.2], [10.17, 3.24, 11.04], [12.57, 11.96, 5.09], [11.44, 11.46, 0.98]], "Se": [[6.46, 11.81, 13.83], [11.29, 8.01, 5.68], [12.6, 5.4, 9.65], [8.86, 3.55, 13.59], [9.17, 9.86, 13.58], [1.35, 6.65, 3.34], [7.05, 0.04, 7.18], [10.81, 2.87, 7.67], [14.09, 9.53, 4.53], [10.14, 11.29, 3.65], [12.32, 4.73, 3.35], [5.63, 8.54, 14.15], [7.0, 8.5, 10.42], [5.84, 2.54, 1.86], [7.83, 8.36, 5.5], [10.57, 13.93, 7.12], [3.56, 8.32, 9.01], [6.53, 0.83, 13.15], [7.08, 12.17, 10.44], [4.87, 6.11, 2.7], [0.99, 3.36, 5.13], [6.93, 12.03, 4.17], [5.77, 5.91, 7.38], [1.3, 13.75, 5.97], [3.39, 13.29, 11.13], [9.08, 4.83, 5.63], [8.87, 14.11, 1.57], [4.43, 11.74, 7.85], [11.05, 6.58, 12.88], [8.75, 6.99, 1.83], [5.27, 5.63, 11.3], [12.84, 11.81, 12.06], [12.13, 8.82, 1.57], [2.6, 1.49, 13.49], [3.7, 11.33, 3.92], [7.74, 3.62, 2.82], [2.27, 1.18, 2.56], [10.3, 9.52, 10.55], [12.37, 0.66, 10.31], [2.01, 4.63, 8.33], [12.3, 9.25, 9.33], [0.39, 12.15, 8.69], [0.45, 8.07, 7.76], [0.16, 4.18, 12.81], [8.45, 1.34, 10.0], [11.4, 11.76, 7.8], [1.38, 7.28, 11.28], [1.08, 1.88, 10.05], [2.66, 5.9, 14.24], [8.63, 5.2, 9.63], [3.84, 8.3, 5.6], [14.07, 12.24, 2.26], [10.06, 13.7, 12.79], [5.01, 2.79, 5.51], [12.74, 1.76, 0.99], [3.09, 12.49, 0.71], [12.64, 0.84, 4.25], [1.02, 9.76, 13.76], [4.56, 2.01, 9.46]]}}, "density": {"method": "The volume that VASP's r²SCAN+rVV10 gave after the learned potential's quench.", "known_error": "It was about 4% under the measured density in 32 chalcogenide glasses and films.", "g_per_cm3": 5.29}, "thermal_conductivity": {"method": "Calculated by the harmonic theory of Allen and Feldman, in r²SCAN+rVV10 without spin, by our plane-wave PAW DFT code. That relaxed the cell's atoms again at its volume, to 0.003 eV/Å, and found its force constants by perturbation theory, at 420 eV and Γ. They were interpolated to 4×4×4 wavevectors, with the long-ranged forces of the Born charges. A mode's diffusivity sums its couplings to the others by the heat flux, and we gave that sum's delta function a Gaussian's standard deviation of 0.35 meV, which is four spacings of the lower half of the modes. The modes have Bose–Einstein statistics, and the structure is frozen at every temperature. Anharmonicity, the long free paths of sound waves, any electrons' heat and a film's interfaces are left out.", "known_error": "It usually reads low, and it failed its check on changes. For about 35 chalcogenide glasses and films at room temperature, it gave a median of about 0.75 of the measured value, and 0.6 to 1.15 for eight in ten. Most bulk selenides read about 0.7, as did Ge₂Sb₂Te₅, the best-measured film, while one laboratory's films and two Te-rich glasses mostly read high. It followed the changes among bulk Ge–Ga–Se glasses, but among like tellurides it did worse than assuming none. Other temperatures are unchecked, and many such glasses soften or crystallise below 600 K.", "at_300_k_w_per_m_k": 0.15, "along_x_y_and_z_at_300_k_w_per_m_k": [0.142, 0.147, 0.162], "by_temperature_w_per_m_k": {"100 K": 0.136, "150 K": 0.144, "200 K": 0.147, "250 K": 0.149, "300 K": 0.15, "400 K": 0.151, "500 K": 0.152, "600 K": 0.152}}, "dielectric_response": {"method": "Perturbation theory in r²SCAN+rVV10 by our DFT code, on one shifted k-point, with the ions' part from the harmonic modes at Γ. One soft mode can dominate that part in a cell.", "known_error": "These weren't checked against measurements, and defect levels in a quenched cell's gap can inflate them. In 99 chalcogenide cells the electronic constant was a median 6% above that of a method in VASP, and the static one 9%.", "electronic_dielectric_constant": 9.71, "static_dielectric_constant": 17.7, "mean_born_charges_e": {"As": 1.83, "Ge": 2.72, "Pb": 3.31, "Se": -1.65}}, "run_times": ["r²SCAN+rVV10 relaxation, perturbation theory with a field and Allen–Feldman sums in our DFT code (101 atoms): 4,015 s on 16 vCPUs (AMD EPYC)."]}